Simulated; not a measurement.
{"formula": "Rb2Cu3RhF12", "space_group": "R-3m", "property": "orbital make-up of the electronic states", "method": {"name": "r²SCAN+U (U = 3 eV on Cu), with Löwdin's projections of the states", "program": "our DFT code", "known_error": "In our tests on eleven compounds of Cr to Ni, VASP's U, which acts on other orbitals than our DFT code's, gave the d states 1 to 9 points more of the valence edge, in one made the lowest empty state another band's, and moved the d states' centre up by up to 0.4 eV and the anion's p down by up to 0.6 in the five where those were compared, while another choice of orbitals often changes a share by 10 to 60% of itself."}, "notes": ["Our DFT code projects the states on free atoms' orbitals, made orthogonal by Löwdin's method, and our own script averages over energy, so counts and shares are approximate.", "A shell's centre is the mean energy of the middle 80% of its filled states, over all its element's atoms, and its marks are the means around their 10% and 90% points. Its count includes its share of the bonds, so a formally empty shell has one too.", "What a shell has below the lowest energy that is counted, as in the 2s bands of N, O and F, is left out, so its count can be short.", "Energies are from the valence-band top, and states are counted down to −12 eV, or −17 for Rb 4p. A shell may have gaps between its marks, so its centre is a mean and needn't be a level. Weight in a distant band can pull a mark far out, and the centre too.", "The U lowers the filled states of the shell that it acts on and raises the empty ones, so these figures depend on its size.", "The shares of the highest filled and the lowest empty state are means over any states that are degenerate with them. Those within 0.3 eV can differ, since a flatter band nearby can outweigh that state.", "The rest of the states lies in shells that aren't named, such as most elements' outer s, or in no orbital, as between the atoms. Most metals' empty p shells aren't projected on, so their neighbours' counts and shares take in part of that weight.", "These states are calculated without spin–orbit coupling, which would split Rb 4p.", "The remaining notes are on the crystal's structure and ground state.", "r²SCAN+U can choose the wrong magnetic order, or give one to a crystal that really has none.", "Where Cu is beyond divalent, the gap and the moments can be false: r²SCAN with a U gave both to LaCuO₃, whose films are paramagnetic metals (Wang et al., arXiv:2504.07369, 2025)."], "caution": "The crystal's structure or ground state is in some doubt; see the notes after the results.", "structure": {"cell": {"a": 7.001, "c": 19.797}, "sites": [["Rb", "6c", 0, 0, 0.3935], ["Cu", "9d", 0.5, 0, 0.5], ["Rh", "3a", 0, 0, 0], ["F", "18h", 0.1325, 0.8675, 0.1887], ["F", "18h", 0.1322, 0.8678, 0.9467]], "relaxed_in": "r²SCAN+U (U = 3 eV on Cu)", "starting_structure": "a calculated one from the Alexandria database"}, "values": {"filled_shells": {"Rb 4p": {"electrons_per_atom": 6.0, "centre_eV": -8.98, "lower_mark_eV": -9.0, "upper_mark_eV": -8.9}, "Cu 3d": {"electrons_per_atom": 9.1, "centre_eV": -3.24, "lower_mark_eV": -5.8, "upper_mark_eV": -1.3}, "Rh 4d": {"electrons_per_atom": 6.6, "centre_eV": -3.22, "lower_mark_eV": -6.4, "upper_mark_eV": -0.1}, "F 2p": {"electrons_per_atom": 5.7, "centre_eV": -3.62, "lower_mark_eV": -5.8, "upper_mark_eV": -1.7}}, "shares_within_0.3_eV_of_the_valence_band_top_percent": {"Rh 4d": 61, "F 2p": 36, "Cu 3d": 2, "the rest": 2}, "shares_within_0.3_eV_of_the_conduction_band_bottom_percent": {"Rh 4d": 66, "F 2p": 29, "Cu 3d": 3, "the rest": 2}, "shares_of_the_highest_filled_state_percent": {"Rh 4d": 58, "F 2p": 37, "Cu 3d": 3, "the rest": 2}, "shares_of_the_lowest_empty_state_percent": {"Rh 4d": 71, "F 2p": 27, "the rest": 2}}, "ground_state": {"method": "r²SCAN+U", "program": "our DFT code", "energy_above_hull_meV_per_atom": 21, "magnetic_order": "ferrimagnetic"}, "notes_on_the_results": {"notes": ["The highest energy at which Rb 4p holds most of the states is −8.87 eV, and the next band begins 1.70 eV above that.", "The remaining notes are on the crystal's structure and ground state.", "In its magnetic order, a distortion strains the crystal by up to 0.3% and shifts atoms by up to 0.04 Å, which is averaged out in the structure that is given.", "The electrons with a U may settle in several states, and this is the lowest that a search found in this cell.", "The crystal has moments on Rh, which has no U, and in our tests on such compounds the gap in r²SCAN+U was typically a third of HSE06's.", "The ground state leaves out spin–orbit coupling, which is strong on Rh, and can change or remove the moments, and with them the order and any gap."]}, "run_times": {"this_property": ["Our DFT code, r²SCAN+U single point with density of states (18 atoms, 5×5×5 k-mesh, 10×10×10 k-mesh for the density of states, spin-polarised): 3.3 min on 16 vCPUs (Intel Xeon)."]}}